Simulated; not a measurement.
{"formula": "BaNi4As3", "space_group": "P4/mmm", "property": "Bader charges", "method": {"name": "r²SCAN, with Bader's analysis of the density", "program": "our DFT code", "known_error": "In our tests on over 100 crystals, our DFT code's and VASP's mean charges of an element differed by 0.01 e in the median, and by about 0.3 e at most, in perchlorates, where our DFT code's match a calculation with all the electrons."}, "notes": ["Sites are numbered by element in the order of the structure's list, and are given only where an element's atoms differ by 0.05 e or more.", "A Bader charge is not an oxidation state: in a salt it's usually smaller, and in an alloy it also counts how the atoms share the space.", "Our own script averages the atoms' charges, and gives any maximum of the density on a bond between two like atoms of a non-metal or metalloid to those atoms.", "Electrons between the atoms, as in an electride, count as an atom's unless the density has a maximum there."], "values": {"mean_charges_e": {"Ba": 1.31, "Ni": 0.11, "As": -0.58}, "charges_of_unlike_sites_e": {"As1": -0.27, "As2": -0.74}, "mean_basin_volumes_Å3": {"Ba": 25.8, "Ni": 12.7, "As": 21.0}}, "structure": {"cell": {"a": 3.882, "c": 9.256}, "sites": [["Ba", "1a", 0, 0, 0], ["Ni", "4i", 0, 0.5, 0.3541], ["As", "1b", 0, 0, 0.5], ["As", "2h", 0.5, 0.5, 0.2148]], "relaxed_in": "r²SCAN", "starting_structure": "a calculated one from the Alexandria database"}, "ground_state": {"method": "r²SCAN", "program": "our DFT code", "energy_above_hull_meV_per_atom": 53, "magnetic_order": "none"}, "run_times": {"this_property": ["Our DFT code, r²SCAN single point with Bader charges (8 atoms, 648 k-points): 33 s on 4 vCPUs (AMD EPYC)."]}}